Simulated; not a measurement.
{"formula": "Sr2MgAu3Zn4", "space_group": "P-4m2", "property": "Mössbauer parameters", "of": {"nucleus": "197Au"}, "method": {"name": "r²SCAN", "program": "dft", "known_error": "Those of linear gold(I) were 11 to 38% too small, and those of square-planar gold(III) up to 1.9 mm/s off, most of all where the measured one is near zero."}, "notes": ["Spin–orbit coupling is left out, which can move the gradients at and beside Au. In our tests it moved some heavy elements' by next to nothing, and Bi's in Bi₂Se₃ by over half.", "The line was fitted to shifts from −1.47 to +2.45 mm/s, so one outside that range may be further off."], "caution": "Some of these results are doubtful; see the notes after them.", "structure": {"cell": {"a": 4.279, "c": 11.679}, "sites": [["Sr", "2g", 0, 0.5, 0.2597], ["Mg", "1a", 0, 0, 0], ["Au", "1b", 0.5, 0.5, 0], ["Au", "2g", 0, 0.5, 0.6326], ["Zn", "1c", 0.5, 0.5, 0.5], ["Zn", "1d", 0, 0, 0.5], ["Zn", "2g", 0, 0.5, 0.8566]], "relaxed_in": "r²SCAN", "starting_structure": "a calculated one from the Alexandria database"}, "values": {"sites": {"Au1": {"isomer_shift_mm_per_s": null, "quadrupole_splitting_mm_per_s": -0.68, "Vzz_1e21_V_per_m2": -6.42, "asymmetry": 0, "Vzz_axis": "along c"}, "Au2": {"isomer_shift_mm_per_s": null, "quadrupole_splitting_mm_per_s": -1.28, "Vzz_1e21_V_per_m2": -12.0, "asymmetry": 0.03, "Vzz_axis": "along c (towards a neighbouring Zn)"}}}, "ground_state": {"method": "r²SCAN", "program": "dft", "energy_above_hull_meV_per_atom": 51, "magnetic_order": "none"}, "notes_on_the_results": {"notes": ["The parameters are for atoms at rest. Velocities are for the γ ray of 77.3 keV. The splitting has the sign of eQVzz, for the ground level's tabulated quadrupole moment Q of +547 mb (Stone, IAEA, INDC(NDS)-0833, 2021). A site's number counts its element's sites in the structure's order.", "At Au1 the isomer shift comes out as +4.16 mm/s.", "At Au1, a coarser mesh of k-points changes the quadrupole splitting by 0.05 mm/s.", "At Au2 the isomer shift comes out as +5.65 mm/s.", "By Löwdin's projections in the DFT code, Au1's d orbitals hold 9.78 electrons, and dxy + dx²−y² − (dxz + dyz)/2 − dz² is +0.02, with z along the axis of Vzz; Au2's d orbitals hold 9.74 electrons, and dxy + dx²−y² − (dxz + dyz)/2 − dz² is 0.00, with z along the axis of Vzz. These counts move charge from anions to cations, so they compare only between sites with like neighbours, and to about 0.03 electron. A positive imbalance makes Vzz more positive, but uneven p orbitals, which aren't counted, often outweigh it.", "The isomer shift is against a source in Pt, from the density at the nucleus by a straight line that is fitted to the measured shifts of 12 sites. It misses those by nearly a fifth of their range, so the shift isn't given as a value."]}, "run_times": {"this_property": ["r²SCAN single point with electric field gradients (10 atoms, 1,960 k-points): 3.8 min on 4 vCPUs (Intel Xeon).", "r²SCAN single point with electric field gradients on a coarser k-mesh as a check (10 atoms, 864 k-points): 81 s on 4 vCPUs (Intel Xeon).", "r²SCAN single point (10 atoms, 384 k-points): 25 s on 4 vCPUs (AMD EPYC).", "Together these used 22 vCPU-minutes."]}}